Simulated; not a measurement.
{"formula": "CrTaTe4", "space_group": "C2/m", "property": "plasma frequency and Fermi velocity", "method": {"name": "r²SCAN+rVV10", "program": "The DFT code and BoltzTraP2 26.3.1", "known_error": "In our tests on 28 metals, its plasma frequencies missed the measured ones by 13% in the median and were mostly too high, most of all in the magnets Fe and FeSn, at 1.7 and 2.6 times the measured."}, "notes": ["BoltzTraP2 interpolated the bands from 11528 irreducible k-points. The sums over the Fermi surface are at 300 K, without spin–orbit coupling. The plasma frequency is Drude's, unscreened. All electrons are taken to have one mean free path λ, which isn't calculated. Correlations that make electrons heavier are left out.", "These are the figures of the magnetic order that is given, and can change much with that order.", "The remaining notes are on the crystal's structure and ground state.", "r²SCAN+rVV10 can give a metal moments that are too large, or that the real one lacks, and can choose the wrong order."], "caution": "Some of these results are doubtful; see the notes after them.", "values": {"plasma_frequency_eV": 1.55, "rms_fermi_velocity_1e5_m_per_s": 4.74, "resistivity_times_mean_free_path_1e-16_ohm_m2": 105, "lowest_plasma_frequency_eV": 0.23, "highest_plasma_frequency_eV": 2.25, "resistivity_times_mean_free_path_along_best_axis_1e-16_ohm_m2": 52.8, "resistivity_times_mean_free_path_along_worst_axis_1e-16_ohm_m2": null}, "structure": {"cell": {"a": 14.995, "b": 3.773, "c": 6.525, "beta": 115.72}, "sites": [["Cr", "2a", 0, 0, 0], ["Ta", "2d", 0, 0.5, 0.5], ["Te", "4i", 0.1268, 0, 0.4518], ["Te", "4i", 0.376, 0, 0.0377]], "relaxed_in": "r²SCAN+rVV10", "starting_structure": "a calculated one from the Alexandria database"}, "ground_state": {"method": "r²SCAN+rVV10", "program": "dft", "energy_above_hull_meV_per_atom": 18, "magnetic_order": "antiferromagnetic"}, "notes_on_the_results": {"notes": ["The plasma frequency is 2.25 eV along b, 1.45 along c and 0.23 normal to the bc plane, with a root mean square of 1.55. On their own k-mesh, these sums have 0.11 states per eV and atom at the Fermi level.", "The resistivity times λ is 52.8 × 10⁻¹⁶ Ω m² along b, 109 along c and 2900 normal to the bc plane, with a harmonic mean of 105. A product of over 999 isn't given as a value, since it is only rough, and the k-mesh's noise can make it far too low.", "The remaining notes are on the crystal's structure and ground state.", "Spin–orbit coupling takes the ground state's density of states at the Fermi level from 0.13 to 0.17 per eV per atom."]}, "run_times": {"this_property": ["r²SCAN+rVV10 single point with band energies, 33 runs (12 atoms, 320 k-points, spin-polarised): from 36 s (bands at 64 k-points) to 1.9 min (bands at 678 k-points) on 16 vCPUs, summing to 48 min.", "BoltzTraP2, band interpolation and Boltzmann transport, 4 runs (12 atoms, 10 bands): from 3 s (64 irreducible k-points) to 10 s (1,366 irreducible k-points) on 4 vCPUs (AMD EPYC), summing to 20 s.", "BoltzTraP2, band interpolation and Boltzmann transport, 2 runs (12 atoms, 10 bands): 32 s (3,981 irreducible k-points) and 7.4 min (11,528 irreducible k-points) on 32 vCPUs (AMD EPYC).", "Together these used 17 vCPU-hours."]}}